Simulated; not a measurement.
{"material": "amorphous Si₈₂B₁₈ oxynitride with 82% N", "nominal_atomic_percent": {"B": 7.64, "N": 47.17, "O": 10.36, "Si": 34.83}, "how_its_cells_were_made": "The learned potential PET-MAD-S 1.6 cooled 6 melts of about 100 atoms (starting temperature 3800 to 4200 K) at 110 K/ps, with its pressure corrected to DFT's, to 45% of their starting temperature, and then to 300 K in a few ps. VASP, in r²SCAN+rVV10 without spin, then relaxed each glass's atoms and volume at 0 K. Springs kept the hot anions from pairing. So fast a quench leaves more disorder than a real glass has, and the composition may really crystallise or unmix.", "caution": "Some of these results are doubtful; see the notes after them.", "cells": 6, "density": {"method": "The volume that VASP's r²SCAN+rVV10 gave after the learned potential's quench.", "known_error": "It was 4% from the measured density (root mean square) in 45 oxide glasses and dense films.", "g_per_cm3": 2.91}, "thermal_conductivity": {"method": "Calculated by the harmonic theory of Allen and Feldman, in r²SCAN+rVV10 without spin, by our plane-wave PAW DFT code. That relaxed each cell's atoms again at its volume, to 0.003 eV/Å, and found its force constants by perturbation theory, at 500 eV and Γ. They were interpolated to 4×4×4 wavevectors, with the long-ranged forces of the Born charges. A mode's diffusivity sums its couplings to the others by the heat flux, and we gave that sum's delta function a Gaussian's standard deviation of 1.9 to 2 meV, which is four spacings of the lower half of the modes. The modes have Bose–Einstein statistics, and the structure is frozen at every temperature. Anharmonicity, the long free paths of sound waves, any electrons' heat and a film's interfaces are left out.", "known_error": "It usually reads low, and it failed its check on films. For about 55 bulk oxide glasses at room temperature, it gave a median 0.8 of the measured value, and 0.65 to 1.1 for eight in ten. About a quarter of those were measured as diffusivities, which we multiplied by our own heat capacities. For 19 oxide and nitride films the median was 0.8 too, but that range was 0.5 to 1.6, and it predicted the changes between one laboratory's films no better than assuming none. In–Zn and In–Ga–Zn oxides read 0.45 to 0.75, and no oxide of Hf or Zr could be checked. Other temperatures are nearly unchecked, and the cold values can be much lower still, as Si₃N₄'s was at 100 K.", "numerical_tests": "In tests on three to fourteen oxide cells each, other k-points, a higher cutoff or HSE06 moved the value at 300 K by under 2%. Twice the atoms moved Al₂O₃'s by 2%, and SiO₂'s by −1 ± 8%. VASP's force constants, with our own sum, agreed within 3% in two cells.", "cautions": ["Some of these results are doubtful; see the notes after them."], "at_300_k_w_per_m_k": 1.34, "its_standard_error_over_the_cells": 0.02, "by_cell_at_300_k_w_per_m_k": {"1": 1.28, "2": 1.37, "3": 1.32, "4": 1.34, "5": 1.44, "6": 1.31}, "thermal_diffusivity_at_300_k_mm2_per_s": 0.657, "by_temperature_w_per_m_k": {"100 K": 0.47, "150 K": 0.775, "200 K": 1.02, "250 K": 1.2, "300 K": 1.34, "400 K": 1.54, "500 K": 1.66, "600 K": 1.73}, "notes_on_the_results": {"cautions": ["In every cell, halving or doubling the Gaussian changes the value at 100 K by 13 to 21%."]}}, "minimum_thermal_conductivity": {"method": "Cahill and Pohl's formula, for comparison, with the speeds of sound from Voigt's averages of VASP's r²SCAN+rVV10 elastic constants. For those a learned potential proposed how the ions follow a strain.", "known_error": "For about 75 oxides and nitrides, the value at 300 K was a median 1.0 times the measured one, and 0.7 to 1.6 for eight in ten. Such cells' Young's moduli average about a fifth under the measured ones, so the speeds are probably a tenth low.", "longitudinal_and_transverse_speeds_km_per_s": [9.76, 5.62], "at_300_k_w_per_m_k": 1.6, "at_high_temperature_w_per_m_k": 2.4}, "thermodynamics": {"method": "Our harmonic sums over the same r²SCAN+rVV10 modes of our DFT code, at constant volume.", "known_error": "They weren't checked against measurements. They leave out anharmonicity, expansion, the glass transition and the configurational entropy.", "heat_capacity_j_per_g_k": {"100 K": 0.163, "150 K": 0.315, "200 K": 0.46, "250 K": 0.59, "300 K": 0.703, "400 K": 0.876, "500 K": 0.994, "600 K": 1.07}, "vibrational_entropy_at_300_k_j_per_k_and_mole_of_atoms": 9.68, "zero_point_energy_mev_per_atom": 116.0}, "vibrations": {"method": "Our sums over the same harmonic r²SCAN+rVV10 modes and Allen–Feldman diffusivities of our DFT code, with the cells pooled. A participation ratio is 1 where all atoms share a mode's energy equally.", "known_error": "They weren't checked against measurements. In four cells of various glasses, VASP's wavenumbers agreed within about 5 cm⁻¹ (root mean square). So small a cell describes the lowest band poorly, and overstates a localised mode's participation ratio.", "columns": ["per cent of the modes", "their mean diffusivity in mm²/s", "per cent of the conductivity at 300 K", "their mean participation ratio at Γ", "per cent of the infrared intensity at Γ, by the Born charges of every cell"], "by_wavenumber_per_cm": {"0 to 100": [0.8, 2.961, 6.8, 0.15, 0.1], "100 to 200": [6.7, 1.016, 18.5, 0.45, 0.4], "200 to 300": [10.6, 0.818, 21.9, 0.48, 0.9], "300 to 400": [12.5, 0.719, 20.4, 0.48, 2.3], "400 to 500": [11.5, 0.596, 13.6, 0.46, 5.0], "500 to 600": [8.4, 0.512, 7.1, 0.47, 5.3], "600 to 700": [9.2, 0.407, 5.0, 0.38, 5.7], "700 to 800": [8.8, 0.261, 2.5, 0.34, 13.2], "800 to 900": [8.8, 0.207, 1.5, 0.25, 21.3], "900 to 1000": [8.2, 0.229, 1.2, 0.23, 18.7], "1000 to 1100": [6.3, 0.259, 0.8, 0.19, 11.1], "1100 to 1200": [4.0, 0.217, 0.3, 0.13, 5.7], "1200 to 1300": [2.2, 0.165, 0.1, 0.07, 4.0], "1300 to 1400": [1.4, 0.16, 0.0, 0.05, 4.6], "1400 to 1500": [0.5, 0.039, 0.0, 0.03, 1.3], "1500 to 1600": [0.1, 0.003, 0.0, 0.04, 0.0], "1800 to 1900": [0.1, 0.024, 0.0, 0.02, 0.3]}}, "dielectric_response": {"method": "Perturbation theory in r²SCAN+rVV10 by our DFT code, on a shifted 2×2×2 mesh, with the ions' part from the harmonic modes at Γ. One soft mode can dominate that part in a cell, so these are medians over every cell.", "known_error": "These weren't themselves checked against measurements. In 356 oxide cells both constants were a median 2% above those of a method in VASP, whose static constant erred by about 25% against measured oxides. That one was 1.6 to 1.8 times too high for five of nine films with much La or Zr, and only 0.4 to 0.6 of the four highest measured constants, those of Nb₂O₅, SrTa₂O₆, LaLuO₃ and a bismuth borate.", "electronic_dielectric_constant": 3.76, "static_dielectric_constant": 7.64, "mean_born_charges_e": {"B": 2.11, "N": -2.35, "O": -1.99, "Si": 3.31}}, "notes_on_the_results": {"caution": ["In these cells, as last relaxed in r²SCAN+rVV10 by our DFT code, boron has only two neighbours within 2 Å at 1 of 46 sites. The learned potential's fast quench often leaves such atoms, which a real glass needn't have. In r²SCAN+rVV10, cells with them typically have a harmonic mode at 1,800 to 2,100 cm⁻¹, which cells without them lack."]}, "run_times": ["r²SCAN+rVV10 relaxation, perturbation theory with a field and Allen–Feldman sums in our DFT code, 6 runs (99 to 101 atoms): 297 to 357 s each on 16 vCPUs (AMD EPYC)."]}